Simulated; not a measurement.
{"formula": "Rb3CeBi2S6", "space_group": "C2/m", "property": "Bader charges", "method": {"name": "r²SCAN+rVV10, with Bader's analysis of the density", "program": "our DFT code", "known_error": "In our tests on over 100 crystals, our DFT code's and VASP's mean charges of an element differed by 0.01 e in the median, and by about 0.3 e at most, in perchlorates, where our DFT code's match a calculation with all the electrons."}, "notes": ["A Bader charge is not an oxidation state: in a salt it's usually smaller, and in an alloy it also counts how the atoms share the space.", "Our own script averages the atoms' charges, and gives any maximum of the density on a bond between two like atoms of a non-metal or metalloid to those atoms.", "The values leave out spin–orbit coupling.", "The remaining notes are on the crystal's structure and ground state.", "r²SCAN leaves the 4f electron of trivalent Ce at the Fermi level, which can make an insulator a metal. A partly filled 4f shell has several states in r²SCAN, and a calculation can end in one that is up to 0.1 eV per atom above the lowest.", "The ground state's two gaps alone don't show whether spin–orbit coupling has inverted the bands.", "With spin–orbit coupling a gap in r²SCAN+rVV10 is usually too narrow, unless the bands are inverted, so it needn't be nearer the real one than the gap without.", "r²SCAN+rVV10 can choose the wrong magnetic order, or give one to a crystal that really has none."], "caution": "The crystal's structure or ground state is in some doubt; see the notes after the results.", "values": {"mean_charges_e": {"Rb": 0.8, "Ce": 1.88, "Bi": 1.38, "S": -1.17}, "mean_basin_volumes_Å3": {"Rb": 27.8, "Ce": 20.7, "Bi": 22.4, "S": 32.7}}, "structure": {"cell": {"a": 7.23, "b": 12.523, "c": 7.999, "beta": 107.53}, "sites": [["Rb", "2a", 0, 0, 0], ["Rb", "4g", 0, 0.3327, 0], ["Ce", "2d", 0, 0.5, 0.5], ["Bi", "4h", 0, 0.1666, 0.5], ["S", "4i", 0.2315, 0, 0.7016], ["S", "8j", 0.235, 0.3322, 0.7015]], "relaxed_in": "r²SCAN+rVV10", "starting_structure": "a calculated one from the Alexandria database"}, "ground_state": {"method": "r²SCAN+rVV10", "program": "our DFT code", "energy_above_hull_meV_per_atom": 0, "magnetic_order": "ferromagnetic", "kind_of_order_is_decided_in_this_method": false}, "notes_on_the_results": {"notes": ["The remaining notes are on the crystal's structure and ground state.", "The magnetic order is undecided, since the lowest states are too close to rank with confidence.", "Beside the open 4f shell of trivalent Ce, the gap in r²SCAN+rVV10 usually opens at the 4f levels, and one of this size was typically a third of HSE06's in our tests."]}, "run_times": {"this_property": ["Our DFT code, r²SCAN+rVV10 single point with Bader charges (12 atoms, 160 k-points, spin-polarised): 59 s on 16 vCPUs (Intel Xeon)."]}}